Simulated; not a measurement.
{"formula": "La3RuAu", "space_group": "Pnma", "property": "Mössbauer parameters", "of": {"nucleus": "99Ru"}, "method": {"name": "r²SCAN", "program": "dft", "known_error": "In our tests its isomer shifts missed 11 measured ones by 0.06 mm/s on average, of a range of 1.9."}, "notes": ["The parameters are for atoms at rest. Velocities are for the γ ray of 89.4 keV. The coupling is eQVzz, for the excited level's tabulated quadrupole moment Q of +231 mb (Stone, IAEA, INDC(NDS)-0833, 2021).", "The isomer shift is against Ru metal, from the density at the nucleus by a straight line that is fitted to the measured shifts of 11 sites. Four of those are complex ions, which we calculated in salts of our own choice. We haven't compared this nucleus's calculated couplings with measured ones.", "Spin–orbit coupling is left out, which can move the gradients at and beside Au. In our tests it moved some heavy elements' by next to nothing, and Bi's in Bi₂Se₃ by over half."], "values": {"sites": {"Ru": {"isomer_shift_mm_per_s": 0.34, "quadrupole_coupling_mm_per_s": -0.63, "Vzz_1e21_V_per_m2": -8.18, "asymmetry": 0.71, "Vzz_axis": "at 86° to its shortest bond (to La)"}}}, "structure": {"cell": {"a": 8.912, "b": 4.349, "c": 14.952}, "sites": [["La", "4c", 0.004, 0.25, 0.1117], ["La", "4c", 0.1757, 0.25, 0.7009], ["La", "4c", 0.3495, 0.25, 0.9643], ["Ru", "4c", 0.2946, 0.25, 0.5499], ["Au", "4c", 0.1162, 0.25, 0.3124]], "relaxed_in": "r²SCAN", "starting_structure": "a guess, made by putting other elements into another crystal's structure, and relaxing or resizing it with learned potentials"}, "ground_state": {"method": "r²SCAN", "program": "dft", "energy_above_hull_meV_per_atom": 0, "magnetic_order": "none"}, "notes_on_the_results": {"notes": ["By Löwdin's projections, Ru's d orbitals hold 7.54 electrons, and dxy + dx²−y² − (dxz + dyz)/2 − dz² is −0.03, with z along the axis of Vzz. These counts move charge from anions to cations, so they compare only between sites with like neighbours, and to about 0.03 electron. A positive imbalance makes Vzz more positive, but uneven p orbitals, which aren't counted, often outweigh it."]}, "run_times": {"this_property": ["r²SCAN single point with electric field gradients, 2 runs (20 atoms): 37 s (180 k-points) and 54 s (300 k-points) on 16 vCPUs (Intel Xeon).", "r²SCAN single point (20 atoms, 180 k-points): 23 s on 16 vCPUs (AMD EPYC).", "Together these used 30 vCPU-minutes."]}}